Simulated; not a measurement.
{"formula": "Ca2Ag4InAl3", "space_group": "P-4m2", "property": "optical response and colour of a metal", "method": {"name": "r²SCAN", "program": "dft", "known_error": "In our tests on 21 metals, its reflectance near 633 nm missed the measured one by 4 percentage points in the median, but by 19 to 28 in copper, TiN and AuAl₂, and in an earlier test by 38 in VN."}, "notes": ["The spectrum is that of independent particles, without local fields or spin–orbit coupling. The free electrons' damping isn't calculated, but taken as 0.1 eV. The transitions between bands are smeared by 0.1 eV, and their lifetimes, which would smooth peaks and dips, are left out.", "A reflectance is a flat surface's at normal incidence, and the colour is that of its mirror reflection in daylight. They and ε are means over polarisations. The film is free-standing and has that mean ε, and the sunlight is AM1.5G. The sphere is far smaller than the wavelength, and a value for a range is a mean over photon energy. The dip is the lowest clear local minimum from 390 to 750 nm, and its place is only rough.", "r²SCAN puts the filled d bands of Ag too high, so any transitions from them begin too low, in a true metal by some tenths of an eV.", "The lowest plasmon is taken as the first energy at which ε₁ rises through zero with an ε₂ under 2, or under 5 if that zero is sharp. The strongest peak of energy loss can lie far higher. Over 8 eV ε₁ often grazes zero, so the plasmon can be many eV wide, and another zero could have counted. Its energy hasn't been tested against measurement."], "values": {"unscreened_plasma_energy_of_free_electrons_eV": 5.67, "least_unscreened_plasma_energy_over_polarisations_eV": 4.21, "polarisation_of_plasmon_and_onset": "across c", "lowest_plasmon_eV": 10.92, "interband_onset_eV": null, "reflectance_percent": {"450 nm": 63, "550 nm": 75, "633 nm": 72, "650 nm": 71}, "permittivity_at_633_nm": {"ε1": -14, "ε2": 15}, "dip_in_reflectance": {"wavelength_nm": 400, "reflectance_percent": 41}, "interband_ε2": {"0.5 eV": 96, "0.75 eV": 45, "1 eV": 22, "1.25 eV": 19, "1.5 eV": 15, "2 eV": 13, "3 eV": 4.8, "5 eV": 4.8}, "plasmonic_quality_−ε1/ε2_at_633_nm": 0.97, "colour_CIELAB": {"L*": 89, "a*": -5, "b*": 10, "C*": 11}, "sunlight_absorbed_by_an_opaque_piece_percent": 26, "daylight_through_a_10_nm_film_percent": 34, "width_of_hyperbolic_range_eV": 0.0, "absorption_of_a_small_sphere_in_water_um2_per_um3": {"400 to 700 nm": 30, "700 to 1350 nm": 4.0}, "mean_interband_ε2_from_800_to_2500_nm": 33}, "structure": {"cell": {"a": 4.416, "c": 11.034}, "sites": [["Ca", "2g", 0, 0.5, 0.2436], ["Ag", "1a", 0, 0, 0], ["Ag", "1b", 0.5, 0.5, 0], ["Ag", "2g", 0, 0.5, 0.6483], ["In", "1c", 0.5, 0.5, 0.5], ["Al", "1d", 0, 0, 0.5], ["Al", "2g", 0, 0.5, 0.8773]], "relaxed_in": "r²SCAN", "starting_structure": "a calculated one from the Alexandria database"}, "ground_state": {"method": "r²SCAN", "program": "dft", "energy_above_hull_meV_per_atom": 82, "magnetic_order": "none"}, "notes_on_the_results": {"notes": ["The free electrons' plasma energy is 5.67 eV (6.3 across c and 4.2 along c). The plasmon is given for light polarised across c, where the crystal conducts best. With the transitions between bands, the lowest plasmon lies at 10.92 eV, where that polarisation's ε₁ rises through zero and ε₂, with the free electrons' part, is 0.86. By axis, the lowest plasmons are: none under 8 eV across c and 2.96 eV along c.", "Up to 8 eV, the mean ε₂ of the transitions between bands has a local peak of 7.6 at 3.4 eV. For light polarised across c, the ε₂ of the transitions between bands is already over 1 at 0.3 eV, the lowest energy that is looked at, so no onset is given. A clear window, in which it stays under 1 just above the plasmon, is looked for only where the plasmon lies under 5 eV.", "At 633 nm, depending on the polarisation, it reflects 71% across c and 74% along c, a contrast of 3 points.", "Between 0.5 and 5 eV, a small sphere of it in water absorbs with its most prominent peak at 2.88 eV, where its cross-section for each volume is 61 μm² per μm³ and ε is −1.4 + 3.7i for the polarisation that absorbs most. By 5 eV that cross-section has risen further, to 104. The sphere's plasmon needs ε₁ near −3.5 and a small ε₂.", "From 2.96 eV to 3.30 eV, ε₁ is negative for one polarisation and positive for another. But to count as hyperbolic it has to be larger in size than ε₂ in both, and no such range is 0.05 eV wide. Within that stretch it comes nearest at 3.12 eV, where ε is −2.7 + 5.9i across c and 1.5 + 6.8i along c."]}, "run_times": {"this_property": ["r²SCAN single point with independent-particle optics (10 atoms, 294 k-points, 147-point k-mesh for the optics, 135 bands, k·p interpolation between the k-points): 89 s on 4 vCPUs (AMD EPYC)."]}}